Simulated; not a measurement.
{"step": "Ir(CH2CHCH2)3* + O* → Ir(CH2CHCH2)2* + CH2CH(CH2)O*", "face": "Ir(111)", "about": "Part of a network of reactions for the thermal atomic layer deposition of Ir on itself. The slab was cut from the crystal at rev-vdW-DF2's lattice (a = 3.859 Å), and is 11.1 Å thick, with its lowest 67% of atoms held. In rev-vdW-DF2's tests of this slab with Cl, CO and an adatom, a finer k-mesh than the energies' moved an energy of adsorption by up to 0.02 eV (1.0%), a wider cell (where the site was the same) by 0.05 eV (2.3%), and more held layers by 0.06 eV (2.9%), where the percentages are of those energies' mean size.", "method": "Plane-wave PAW DFT in our DFT code. rev-vdW-DF2 made the structures and vibrations, from starts that learned potentials proposed, and r²SCAN+rVV10, optB88-vdW and RPBE are single points on those structures. optB88-vdW is close kin to rev-vdW-DF2, so their agreement shows little, and RPBE has no dispersion, so it binds large fragments too weakly. A star marks what is adsorbed. Each fragment is alone in its cell on a clean face, where a film that grows is crowded and rough. Energies are electronic, with no zero-point energy unless they say so. The slab is Ir150, with its lowest 100 atoms held, in a cell of 1.61 nm² by 32.5 Å, with a dipole correction. Its k-mesh is 2×2 shifted for structures and 3×3 shifted for energies, which are extrapolated from a Gaussian smearing of 0.2 eV. Each energy had a search for lower electronic states. rev-vdW-DF2's also tested for a magnet, and the other methods have spin only where it found one. Wavenumbers are with the slab held still, so by the reduced mass the stretch of a bond to one of its atoms is too low, by up to about half where that atom is much the lighter. Reactants and products are each at their lowest found, and apart, from runs that aren't among those timed here. For a metal complex that any cycle doses, a whole silane, H2, O2, O3 and N2O, that is only among the forms in which it lands from the gas. Atoms count as bonded within 1.22 times the sum of their covalent radii plus 0.1 Å, and hollows of different stacking aren't told apart.", "search": "The learned potential PET-MAD began 64 scans, and refined the lowest, which it also tried at 24 other places. Another learned potential climbed from 32 copies of the lowest tops. DFT tried 1 of the lowest paths, and a lower one may exist. Moves between sites and conformers are taken to be faster than the step. One calculator jumped between all these structures, which is the likely cause of any warning on its trajectory's energy.", "known_errors": ["Against 15 barriers of small molecules on Ru, Rh, Ir and NiAl, derived from measurements (three are those of functionals that match molecular beams, one of them RPBE), the mean absolute error was 0.41 eV (46% of the mean size) in rev-vdW-DF2, 0.50 (55%) in r²SCAN+rVV10, 0.35 (39%) in optB88-vdW and 0.16 (18%) in RPBE. On average rev-vdW-DF2 put the 7 from the gas 0.56 eV (77%) too low, the 5 splittings on the surface 0.29 eV (31%) too low and the 3 recombinations 0.28 eV (22%) too high. In rev-vdW-DF2, 29 differences between them of over 0.2 eV (0.87 on average) were 58% off, and 86% had the right sign. So rev-vdW-DF2 missed our pass mark (0.2 eV and 25%, with differences under 50% off and 85% right in sign). RPBE met it. Trends between faces are barely tested. No measured case had a halogen, a precursor or a large ligand, or was on Mo or a silicide.", "In all 26 whole reactions that were checked against tabulated enthalpies (of metal halides, carbonyls and RuO₄), all four methods put the way from the gaseous precursor to the film too far uphill, by a mean 1.6 to 1.9 eV a molecule (47% to 57% of the mean size). Their spread doesn't show this error, and how it's shared among the steps is unknown.", "A random 162 steps were searched again on PET-MAD alone, about three times as hard and from another seed. In rev-vdW-DF2 its top was over 0.1 eV lower (about 14% of a typical barrier) in 24, and that much higher in 11. Only 10 of the lower ones were converged saddles that lead to the products, and those were at most 0.5 eV lower.", "As a test of the program alone, VASP made r²SCAN+rVV10 single points on the same structures for 1099 steps of smaller fragments without spin. Its barriers differed from our DFT code's by a mean 0.004 eV (0.6% of their mean size), and by at most 0.03."], "outcome": "On the lowest proposed path DFT couldn't converge this step's saddle, so the barrier is only an estimate, which may be too high or too low. The top is no stationary point: DFT relaxed it with its reacting coordinates held where PET-MAD's path was highest, and with springs on any other bond within the adsorbate that was about to part. An earlier saddle, 0.13 eV lower in rev-vdW-DF2, changes how the reactants are bound, and this top is from a further search that began beyond it. Its distances from the slab were held too, as a first relaxation slid away from that point or was otherwise unsound. ", "reaction_energy_eV": {"rev-vdW-DF2": -2.65, "r²SCAN+rVV10": -2.96, "optB88-vdW": -2.54, "RPBE": -1.75, "range": "1.21 eV, 49% of their mean size (0.42 eV without RPBE)", "signs": "agree"}, "in_rev-vdW-DF2": {"apart": {"Ir(CH2CHCH2)3*": "C to 1 Ir (×2)", "O*": "O to 3 Ir", "Ir(CH2CHCH2)2*": "Ir to 3 Ir; C to 1 Ir (×3)", "CH2CH(CH2)O*": "C to 1 Ir (×2); O to 1 Ir"}, "at_the_top": {"bonds_to_the_slab_Å": {"C2–Ir(s)": [2.11], "C5–Ir(s)": [2.16], "C7–Ir(s)": [2.11], "O26–Ir(s)": [2.03, 2.03, 2.07]}, "own_bonds_Å": {"C2–C5": 1.48, "Ir1–H6": 1.95, "C5–H6": 1.2, "C5–C7": 1.49, "Ir1–C10": 2.1, "Ir1–C13": 2.13, "C10–C13": 1.44, "Ir1–C15": 2.21, "C13–C15": 1.41, "Ir1–C18": 2.1, "Ir1–C21": 2.13, "C18–C21": 1.43, "Ir1–C23": 2.11, "C21–C23": 1.44}, "bader_charge_e": -0.54, "bader_charges_e": {"Ir1": 0.53, "C2": -0.1, "C5": -0.09, "C7": -0.11, "C10": -0.06, "C13": -0.08, "C15": -0.08, "C18": -0.16, "C21": -0.07, "C23": -0.09, "O26": -0.83}, "work_function_eV": {"clean": 5.75, "with_it": 3.8}, "d_band_centre_of_the_bonded_atoms_when_clean_eV": -2.13, "largest_move_of_a_slab_atom_Å": 0.28, "wavenumbers_cm-1": "17 25 32 58 69 91 120 143 151 163 213 233 348 354 371 382 403 419 438 449 451 460 494 517 540 587 628 711 738 764 772 775 798 870 883 888 904 911 915 937 941 962 970 994 996 998 1015 1024 1040 1135 1159 1167 1190 1206 1209 1362 1365 1394 1417 1435 1442 1445 1464 1976 2929 2934 2967 2977 2997 2998 3010 3014 3029 3064 3084 3086 3108 3121"}}, "notes": ["Ir(CH2CHCH2)3* is taken as it lands from the gas, with no full bond from its Ir to the slab. A form with one may be much lower, and may be the one in which it lands on another face.", "Whatever has over nine atoms other than H is in a wider cell than the rest. Each energy is taken against its own cell's clean slab."], "run_times": ["a search for a fragment's poses with the learned potential PET-MAD (175 atoms): 2,022 s on 16 vCPUs (AMD EPYC).", "a search for a step's saddles with the learned potential PET-MAD, 2 runs (176 atoms): 7,532 to 13,453 s each on 16 vCPUs (AMD EPYC).", "rev-vdW-DF2 search for a saddle and its ends in our DFT code, with the learned potential PET-MAD choosing the steps, 2 runs (176 atoms): 1,676 to 28,501 s each on 16 vCPUs (AMD EPYC).", "rev-vdW-DF2 relaxation of a slab in our DFT code (150 atoms): 177 s on 16 vCPUs (AMD EPYC).", "a run of our DFT code that needed more memory, 2 runs (150 to 176 atoms): 257 to 343 s each on 16 vCPUs (AMD EPYC).", "rev-vdW-DF2 single point on a slab in our DFT code, with a search for lower electronic states, 2 runs (150 to 176 atoms): 979 to 4,854 s each on 32 vCPUs (AMD EPYC, Intel Xeon).", "r²SCAN+rVV10 single point on a slab in our DFT code, with a search for lower electronic states, 2 runs (150 to 176 atoms): 763 to 796 s each on 16 vCPUs (AMD EPYC).", "optB88-vdW single point on a slab in our DFT code, with a search for lower electronic states, 2 runs (150 to 176 atoms): 234 to 323 s each on 16 vCPUs (AMD EPYC).", "RPBE single point on a slab in our DFT code, with a search for lower electronic states, 2 runs (150 to 176 atoms): 158 to 308 s each on 16 vCPUs (AMD EPYC, Intel Xeon).", "rev-vdW-DF2 single point on a slab in our DFT code, with a search for lower electronic states (150 atoms): 92 s on 16 vCPUs (AMD EPYC).", "searches for saddles and their ends with a learned potential, and not DFT (176 atoms): 33 s on one shared H100.", "rev-vdW-DF2 relaxation of a held top in our DFT code, with the learned potential PET-MAD choosing the steps (176 atoms): 296 s on 16 vCPUs (AMD EPYC).", "rev-vdW-DF2 force constants of an adsorbate by finite differences in our DFT code, 5 runs (176 atoms): 1,876 to 5,259 s each on 16 vCPUs (AMD EPYC, Intel Xeon)."]}